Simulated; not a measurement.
{"series": "SiHBr3*, on the clean faces of conductors", "what_changes": "the face", "about": "These values are gathered from the members' own records, and the series may have further members that aren't given here. A pair of members is compared in the methods that have both. The methods disagree on it if two put it in opposite orders, each by more than any stated margin, and it's otherwise too close to tell if one is within that margin. Signs are counted likewise. A percentage is null where the mean size is within the margin. Agreement between methods doesn't show that they're right.", "quantities": [{"quantity": "the energy of SiHBr3(g) → SiHBr3*, in eV", "methods_and_checks": ["Plane-wave PAW DFT. rev-vdW-DF2 made the structures and vibrations, from starts that learned potentials proposed, and r²SCAN+rVV10, optB88-vdW and RPBE are single points on those structures. optB88-vdW is close kin to rev-vdW-DF2, so their agreement shows little, and RPBE has no dispersion, so it binds large fragments too weakly. A star marks what is adsorbed. Each fragment is alone in its cell on a clean face, where a film that grows is crowded and rough. Energies are electronic, with no zero-point energy unless they say so. Against 9 binding energies of H, O and small molecules on Ru, Rh and Ir, derived from measurements, the mean absolute error was 0.33 eV (29% of the mean size) in rev-vdW-DF2, 0.49 (43%) in r²SCAN+rVV10, 0.33 (29%) in optB88-vdW and 0.29 (25%) in RPBE. In rev-vdW-DF2, all of them were too strong. RPBE's error is mostly that of NH₃ and two alkanes, which it binds too weakly or not at all. In rev-vdW-DF2, 7 differences between them of over 0.2 eV (0.61 on average) were 25% off, and 100% had the right sign. So rev-vdW-DF2 missed our pass mark (0.2 eV and 25%, with differences under 50% off and 85% right in sign). Trends between faces are barely tested. No measured case had a halogen, a precursor or a large ligand, or was on Mo or a compound."], "members": [{"member": "C49-TiSi₂(021)", "rev-vdW-DF2": -0.42, "r²SCAN+rVV10": -0.43, "optB88-vdW": -0.54, "RPBE": 0.23}, {"member": "C54-TiSi₂(111)", "note": "In DFT 3 of its 5 starts didn't stay whole, and the lowest of those became SiBr3* + H*, so this minimum may be a high and short-lived one, whose energy is no guide to how strongly the face binds it.", "rev-vdW-DF2": -0.46, "r²SCAN+rVV10": -0.47, "optB88-vdW": -0.58, "RPBE": 0.25}, {"member": "C54-TiSi₂(131)", "note": "In DFT 1 of its 5 starts didn't stay whole, and the lowest of those became SiHBr* + 2 Br*, so this minimum may be a high and short-lived one, whose energy is no guide to how strongly the face binds it.", "rev-vdW-DF2": -1.23, "r²SCAN+rVV10": -1.21, "optB88-vdW": -1.29, "RPBE": -0.17}, {"member": "HfSi(210)", "note": "In DFT 4 of its 5 starts didn't stay whole, and the lowest of those became SiHBr2* + Br*, so this minimum may be a high and short-lived one, whose energy is no guide to how strongly the face binds it.", "rev-vdW-DF2": -2.06, "r²SCAN+rVV10": -2.06, "optB88-vdW": -2.04, "RPBE": -0.77}, {"member": "Mo(110)", "note": "In DFT 1 of its 4 starts didn't stay whole, and the lowest of those became SiHBr* + 2 Br*, so this minimum may be a high and short-lived one, whose energy is no guide to how strongly the face binds it.", "rev-vdW-DF2": -1.02, "r²SCAN+rVV10": -1.08, "optB88-vdW": -1.04, "RPBE": 0.32}, {"member": "Mo₃Si(110)", "note": "In DFT 1 of its 5 starts didn't stay whole, and the lowest of those became SiBr3* + H*, so this minimum may be a high and short-lived one, whose energy is no guide to how strongly the face binds it.", "rev-vdW-DF2": -0.61, "r²SCAN+rVV10": -0.64, "optB88-vdW": -0.66, "RPBE": 0.36}, {"member": "Mo₅Si₃(110)", "rev-vdW-DF2": -0.53, "r²SCAN+rVV10": -0.54, "optB88-vdW": -0.63, "RPBE": 0.35}, {"member": "NbSi₂(10-12)", "note": "In DFT 3 of its 5 starts didn't stay whole, and the lowest of those became SiBr2* + Br* + H*, so this minimum may be a high and short-lived one, whose energy is no guide to how strongly the face binds it.", "rev-vdW-DF2": -0.47, "r²SCAN+rVV10": -0.46, "optB88-vdW": -0.56, "RPBE": 0.35}, {"member": "TaSi₂(10-12)", "rev-vdW-DF2": -0.5, "r²SCAN+rVV10": -0.51, "optB88-vdW": -0.62, "RPBE": 0.27}, {"member": "TiSi(210)", "note": "In DFT 3 of its 5 starts didn't stay whole, and the lowest of those became SiBr3* + H*, so this minimum may be a high and short-lived one, whose energy is no guide to how strongly the face binds it.", "rev-vdW-DF2": -1.8, "r²SCAN+rVV10": -1.73, "optB88-vdW": -1.76, "RPBE": -0.46}, {"member": "W(110)", "note": "In DFT 2 of its 5 starts didn't stay whole, and the lowest of those became SiBr* + 2 Br* + H*, so this minimum may be a high and short-lived one, whose energy is no guide to how strongly the face binds it.", "rev-vdW-DF2": -0.93, "r²SCAN+rVV10": -1.05, "optB88-vdW": -0.93, "RPBE": 0.4}, {"member": "ZrSi₂(021)", "rev-vdW-DF2": -0.49, "r²SCAN+rVV10": -0.49, "optB88-vdW": -0.59, "RPBE": 0.29}, {"member": "hexagonal MoSi₂(10-11)", "rev-vdW-DF2": -0.51, "r²SCAN+rVV10": -0.52, "optB88-vdW": -0.63, "RPBE": 0.26}, {"member": "tetragonal MoSi₂(110)", "rev-vdW-DF2": -2.41, "r²SCAN+rVV10": -2.31, "optB88-vdW": -2.43, "RPBE": -0.92}, {"member": "tetragonal MoSi₂(112)", "rev-vdW-DF2": -0.51, "r²SCAN+rVV10": -0.53, "optB88-vdW": -0.62, "RPBE": 0.24}, {"member": "tetragonal WSi₂(112)", "rev-vdW-DF2": -0.51, "r²SCAN+rVV10": -0.52, "optB88-vdW": -0.62, "RPBE": 0.25}], "agreement": {"margin": 0.05, "all methods but RPBE": {"on_each_member's_sign": {"agree": 16, "disagree": 0}, "on_each_pair's_order": {"agree": 84, "disagree": 0, "too_close_to_tell": 36}}, "all methods": {"on_each_member's_sign": {"agree": 4, "disagree": 12}, "on_each_pair's_order": {"agree": 54, "disagree": 22, "too_close_to_tell": 44}}, "r²SCAN+rVV10 against rev-vdW-DF2": {"on_each_member's_sign": {"agree": 16, "disagree": 0}, "on_each_pair's_order": {"agree": 91, "disagree": 0, "too_close_to_tell": 29}, "mean_difference": -0.00562, "mean_absolute_difference_as_percent_of_the_mean_size": 3.4, "mean_absolute_difference_in_changes_between_members_as_percent_of_their_mean_size": 7.6}, "optB88-vdW against rev-vdW-DF2": {"on_each_member's_sign": {"agree": 16, "disagree": 0}, "on_each_pair's_order": {"agree": 85, "disagree": 0, "too_close_to_tell": 35}, "mean_difference": -0.0675, "mean_absolute_difference_as_percent_of_the_mean_size": 8.3, "mean_absolute_difference_in_changes_between_members_as_percent_of_their_mean_size": 9.6}, "RPBE against rev-vdW-DF2": {"on_each_member's_sign": {"agree": 4, "disagree": 12}, "on_each_pair's_order": {"agree": 55, "disagree": 22, "too_close_to_tell": 43}, "mean_difference": 0.982, "mean_absolute_difference_as_percent_of_the_mean_size": 108.6, "mean_absolute_difference_in_changes_between_members_as_percent_of_their_mean_size": 48.9}}}]}